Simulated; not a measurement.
{"formula": "La3Ag", "space_group": "P4/mmm", "property": "surface energy and work function", "of": {"face": "(1 0 0)", "termination": "half a plane of La, with LaAg at 1.91 Å beneath it as cut"}, "method": {"name": "r²SCAN on a slab", "program": "dft", "known_error": "In our r²SCAN tests on four faces of Fe and Ni, work functions were 0.25 to 1.0 eV too low, and Fe's mean surface energy matched measurement; other magnets' are untested."}, "notes": ["The slab was started in the crystal's magnetic order, and no other was tried at the face.", "The surface stress is rough: in our test on one face of a metal, it went from 0.8 to 1.9 N/m with the mesh and the thickness.", "The cut leaves half of one plane on each side, and a face that ends in a whole plane can have very different values.", "The cut breaks 20.7 La–La (3.71 to 3.82 Å) and 11.9 La–Ag (3.29 Å) bonds per nm², for the two new faces together.", "The slab is bare and stoichiometric. A learned potential (PET-OMat) chose its cut and starting positions, from which r²SCAN relaxed it. A reconstruction may have been missed, and no other thickness was tried."], "caution": "Some of these results are doubtful; see the notes after them.", "values": {"surface_energy_J_per_m2": 0.87, "work_function_eV": 2.88, "tensile_surface_stress_averaged_over_directions_N_per_m": 0.7, "outer_atoms_move_out_from_slab_middle_A": {"La": -0.24}}, "structure": {"cell": {"a": 3.822, "c": 8.832}, "sites": [["La", "1a", 0, 0, 0], ["La", "2h", 0.5, 0.5, 0.2871], ["Ag", "1b", 0, 0, 0.5]], "relaxed_in": "r²SCAN", "starting_structure": "a calculated one from the Alexandria database", "slab": {"atoms": 24, "thickness_A": 11.5, "surface_cell": {"a": 3.82, "b": 17.66, "gamma": 90.0}}}, "ground_state": {"method": "r²SCAN", "program": "dft", "energy_above_hull_meV_per_atom": 20, "magnetic_order": "ferromagnetic", "kind_of_order_is_decided_in_this_method": false}, "notes_on_the_results": {"notes": ["Those differ slightly, which adds to the error of any difference between the runs, and can by itself fail a check.", "Another cut of this face gives 0.85 J/m², as the mean of its two sides.", "The remaining notes are on the crystal's structure and ground state.", "The magnetic order is undecided, since the lowest states are too close to rank with confidence. DFT often gives a metal weak moments that the real one lacks, so this one's may not be real."]}, "run_times": {"this_property": ["The learned potential PET-OMat, first guess at the structure, which DFT may not use (4 atoms): 6 s on 4 vCPUs (Intel Xeon).", "The learned potential PET-OMat, screening and relaxations of candidate slabs, 3 runs (at most 96 atoms): from 22 s (1 face) to 2.2 min (14 faces) on 16 vCPUs (Intel Xeon), summing to 3.1 min.", "r²SCAN relaxation in a fixed cell, 3 runs (spin-polarised, cell with vacuum): from 3.0 min (24 atoms, 30 k-points, 6 steps) to 4.6 min (12 atoms, 50 k-points, 5 steps) on 16 vCPUs, summing to 11 min.", "r²SCAN single point, 5 runs (spin-polarised): from 53 s (8 atoms, 1,020 k-points) to 3.2 min (24 atoms, 60 k-points, cell with vacuum) on 16 vCPUs, summing to 9.3 min.", "r²SCAN single point, 3 runs (4 atoms, spin-polarised): from 74 s (1,800 k-points) to 3.8 min (1,725 k-points) on 4 vCPUs (Intel Xeon), summing to 7.3 min.", "r²SCAN relaxation in a fixed cell (8 atoms, 100 k-points, spin-polarised, cell with vacuum, 3 steps): 2.0 min on 16 vCPUs (AMD EPYC).", "Together these used 7.4 vCPU-hours.", "These runs were for 4 cuts of its faces together."]}}